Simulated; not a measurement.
{"formula": "Y6PdBr10", "space_group": "P-1", "property": "refractive index and optical absorption", "method": {"name": "r²SCAN+rVV10 by independent particles, moved to HSE06's gap, without excitons, local fields, phonons or spin–orbit coupling", "program": "dft", "known_error": "In our tests on 54 crystals with direct gaps over 1.2 eV, it missed the refractive index measured below the gap by 3% on average, while Abbe numbers were about a quarter too high, and absorption near the edge was often only half the measured."}, "notes": ["The onsets share the error of HSE06's gap. In our tests on nine compounds of Pd, Pt or Ir without moments, none an oxide, fluoride or chloride, HSE06 missed the measured gap by 0.3 eV on average, either way.", "Coordinates of k are in the reciprocal axes of the conventional cell."], "caution": "Some of these results are doubtful; see the notes after them.", "structure": {"cell": {"a": 7.213, "b": 9.058, "c": 9.062, "alpha": 108.76, "beta": 97.17, "gamma": 106.13}, "sites": [["Y", "2i", 0.0227, 0.6912, 0.9009], ["Y", "2i", 0.1254, 0.0423, 0.7455], ["Y", "2i", 0.3742, 0.1437, 0.1847], ["Pd", "1a", 0, 0, 0], ["Br", "2i", 0.0898, 0.371, 0.8206], ["Br", "2i", 0.2016, 0.7288, 0.637], ["Br", "2i", 0.2673, 0.084, 0.4645], ["Br", "2i", 0.373, 0.4702, 0.2781], ["Br", "2i", 0.4479, 0.8182, 0.0881]], "relaxed_in": "r²SCAN+rVV10", "starting_structure": "a calculated one from the Materials Project"}, "values": {"refractive_index_at_long_wavelengths": 2.79, "electronic_permittivity": 7.8, "refractive_index_at_589_nm": 2.1, "refractive_index_at_589_nm_by_polarisation": {"at 35° from c": 1.98, "at 39° from a": 2.18, "at 24° from b": 2.16}, "birefringence_at_long_wavelengths": 0.218, "birefringence_at_589_nm": 0.199, "abbe_number": null, "onset_of_direct_absorption_at_1_per_μm_eV": 0.86, "onset_above_band_gap_eV": 0.15, "onset_of_direct_absorption_at_10_per_μm_eV": 1.1, "direct_absorption_at_589_nm_per_μm": 9.3, "efficiency_of_an_ideal_solar_cell_0.5_μm_thick_by_direct_absorption_percent": 20.7}, "ground_state": {"method": "r²SCAN+rVV10", "program": "dft", "energy_above_hull_meV_per_atom": 14, "magnetic_order": "none"}, "notes_on_the_results": {"notes": ["Every transition is moved up by 0.30 eV, which makes the least direct gap 0.84 eV, as in HSE06. The band gap in HSE06 is 0.71 eV, and without phonons nothing is absorbed between the two.", "The transition across r²SCAN+rVV10's least direct gap, at the zone-boundary point k = (0.5, −0.5, 0), is weak: its Kane energy 2|p|²/m is 0.34 eV, as a mean over polarisations. No transition at that point up to 3.0 eV higher has a mean Kane energy of 1 eV.", "Some polarisation reaches 1 per μm at 0.84 eV, and at 1.00 eV all of them do, a spread of 0.16 eV. The first polarisation lies at 3° from c and the last at 16° from a, 79° apart.", "Up to 8 eV, the mean ε₂, smoothed, has peaks of 8.4 at 1.3 eV, 2.8 at 2.3 eV, 5.0 at 3.7 eV and 5.5 at 6.7 eV.", "Light of 589 nm lies above the direct gap, so the index there is the real part of a complex one, which we haven't tested and which can change fast with the wavelength. The mean index rises by 0.2326 from 656 to 486 nm, for an Abbe number of 4.8, which doesn't count, since the crystal absorbs at or near those wavelengths.", "Sunlight (AM1.5G) offers 60.0 mA/cm² above the band gap of 0.71 eV, of which a film 500 nm thick on a mirror, with no reflection at its front, absorbs 52.1 by direct transitions. With only the radiative loss of a perfect absorber with that gap, a film's efficiency would be 20.7%.", "The remaining notes are on the crystal's structure and ground state.", "In r²SCAN+rVV10, a gap as narrow as this crystal's is often half the real one, or less."]}, "run_times": {"this_property": ["HSE06 single point with band energies (17 atoms, 18 k-points, bands at 7 k-points): 27 s on 32 vCPUs (AMD EPYC).", "HSE06 single point (17 atoms, 18 k-points): 67 s on 32 vCPUs (AMD EPYC).", "r²SCAN+rVV10 single point with independent-particle optics, 2 runs (17 atoms, 80 k-points): 45 s (1 k-point for the optics, 63 empty bands) and 12 min (127 empty bands) on 16 vCPUs (AMD EPYC).", "Together these used 4.3 vCPU-hours."]}}